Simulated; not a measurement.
{"formula": "NbFe2", "space_group": "P6_3/mmc", "property": "relaxed structure and ground state", "method": {"name": "r²SCAN0", "program": "dft", "in_general": "The crystal is relaxed with density functional theory in a plane-wave PAW code, using r²SCAN0, a hybrid of r²SCAN with a quarter of exact exchange, with spin. DFT starts from a learned potential's guess (PET-MAD or PET-OMat) where that lies near the starting structure, and from the starting structure too where the guess goes far. A few collinear magnetic orders are tried wherever a moment survives, and the relaxation keeps the starting symmetry unless such an order lowers it. All this is at 0 K, for perfectly ordered crystals, without zero-point energy, spin–orbit coupling, a Hubbard U or long-range dispersion forces. Here r²SCAN relaxes each crystal first and searches its magnetic orders. r²SCAN0 then relaxes it again on a coarser k-mesh, and its energy is corrected to the usual mesh by the change that r²SCAN shows between the two. In HSE06, where we tested it, that leaves an error of about 2 meV per atom in an insulator, and up to 20 in a metal. Where both functionals give a crystal no moments and a gap of over 0.15 eV, and r²SCAN shows that the coarser mesh displaces its structure, that is corrected in the same way.", "caveats": ["In a magnetic alloy or element, r²SCAN0 has several states of the d orbitals, and one of lower symmetry may lie below this one. In our tests in HSE06 one did in four of eight such metals, by 0.04 to 0.21 eV per atom."]}, "notes": ["r²SCAN0 began from r²SCAN's result, and ran on a coarser k-mesh. Its energy is corrected to the usual mesh by the change that r²SCAN shows between the two, which in a metal leaves it uncertain by 5 to 20 meV per atom."], "caution": "Some of these results are doubtful; see the notes after them.", "values": {"volume_Å3_per_atom": 14.51, "density_g_per_cm3": 7.8, "formation_energy_eV_per_atom": 0.005, "band_gap_eV": 0.0, "magnetic_order": "ferrimagnetic", "net_spin_moment_μB_per_formula_unit": 4.97, "largest_atomic_spin_moment_μB": 3.25}, "structure": {"cell": {"a": 4.971, "c": 8.138}, "sites": [["Nb", "4f", "1/3", "2/3", 0.0598], ["Fe", "2a", 0, 0, 0], ["Fe", "6h", 0.8322, 0.6644, 0.25]], "relaxed_in": "r²SCAN0", "starting_structure": "a calculated one from the Materials Project", "before_relaxation": {"space_group": "P6_3/mmc", "cell": {"a": 4.777, "c": 8.078}, "sites": [["Nb", "4f", "1/3", "2/3", 0.0669], ["Fe", "2a", 0, 0, 0], ["Fe", "6h", 0.8297, 0.6594, 0.25]]}}, "notes_on_the_results": {"notes": ["Relaxed NbFe₂: space group P6_3/mmc, 12 atoms in the primitive cell, 14.51 Å³ per atom, 7.80 g/cm³", "Neighbours: Nb has 12 Fe (3 at 2.90, 3 at 2.91 and 6 at 2.93 Å) and 4 Nb (3 at 3.03 and 1 at 3.10 Å). Fe1 has 6 Fe at 2.50 Å and 6 Nb at 2.91 Å [icosahedron]. Fe2 has 6 Fe (2 at 2.47 and 4 at 2.50 Å) and 6 Nb (2 at 2.90 and 4 at 2.93 Å) [icosahedron].", "Formation energy: 0.005 eV per atom, from bcc Nb (space group Im-3m) and ferromagnetic bcc Fe (space group Im-3m).", "Magnetism: ferrimagnetic, with a net moment of 4.97 μB per formula unit (μ₀M = 1.332 T). The moments within atomic spheres, whose radii are about 0.4 of each atom's shortest bond and so grow with it, are Nb −0.72, Fe1 3.24, Fe2 3.25 μB. This order is the lowest that a search in r²SCAN found from ten collinear starts. In r²SCAN itself, the best order with opposed spins lies 25 meV per Fe above parallel spins.", "A second start, with a U on the open shells, didn't converge in at least one of the states that were compared. So a lower state may have been missed, which can lie 0.2 eV per atom below this one. In a magnetic alloy or element, r²SCAN0 has several states of the d orbitals, and one of lower symmetry may lie below this one. In our tests in HSE06 one did in four of eight such metals, by 0.04 to 0.21 eV per atom.", "r²SCAN had relaxed the crystal to 13.72 Å³ per atom.", "Band gap (r²SCAN0): none, so it is a metal."]}, "run_times": {"this_calculation": ["r²SCAN single point, 8 runs (12 atoms): from 7 s (245 k-points, light settings) to 30 s (245 k-points, spin-polarised, light settings) on 4 vCPUs, summing to 2.0 min.", "r²SCAN single point, 10 runs (spin-polarised): from 9 s (12 atoms, 600 k-points) to 49 s (24 atoms, 250 k-points) on 16 vCPUs, summing to 3.8 min.", "r²SCAN relaxation, 3 runs (spin-polarised): from 15 s (12 atoms, 320 k-points, 6 steps) to 74 s (24 atoms, 128 k-points, 7 steps) on 16 vCPUs, summing to 2.0 min.", "r²SCAN0 single point, 2 runs (12 atoms, 108 k-points, spin-polarised): 5.2 to 6.4 min each on 16 vCPUs.", "r²SCAN0 single point (24 atoms, 54 k-points, spin-polarised): 27 min on 32 vCPUs (AMD EPYC).", "r²SCAN0 single point, with its SCF unconverged, 2 runs (24 atoms, 54 k-points, spin-polarised): 5.7 to 6.5 min each on 32 vCPUs.", "r²SCAN0 relaxation (12 atoms, 108 k-points, spin-polarised, 6 steps): 11 min on 16 vCPUs (AMD EPYC).", "r²SCAN0 relaxation (24 atoms, 54 k-points, spin-polarised, 11 steps): 1.7 h on 32 vCPUs (AMD EPYC).", "Together these used 83 vCPU-hours."]}}